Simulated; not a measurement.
{"material": "Ir₂Si on InAlAs₂(001)", "family": "metallic compounds on III–V and II–VI semiconductors", "design": {"semiconductor": "InAlAs2", "face": "(001)", "contact": "Ir2Si"}, "name": "Ir₂Si on InAlAs₂(001)", "semiconductor": "InAlAs2", "semiconductor_face": "(001)", "contact": "Ir2Si", "contact_structure": "Co₂Si type", "contact_space_group": "Pnma", "spin": "none, so any magnetic order is left out", "terminating_element": null, "segregated_element": null, "method": "Periodic cells of alternating semiconductor and contact, each with two interfaces and its own orientation of the contact, which takes the strain. The learned potential PET-MAD chose each cell's endings and arrangement. Our DFT code then relaxed all but the semiconductor's middle in r²SCAN (PAW, 480 eV). A barrier joins r²SCAN's Fermi level to the bulk's HSE06 band edges through the electrostatic potential in that middle, with spin–orbit coupling in the valence edge. It and the interface energy are means of the cell's two interfaces. The interface energy is against the bulk semiconductor and the strained contact, whose strain energy is the learned potential's, at the chemical potentials given, which are in the middle of any range that is left free, and against the pure element for any added atoms. That with no reservoir has each cell at the potentials that favour it least, of those that the two crystals allow with the difference between the two mixed elements held as given. A relaxation has settled once its forces are under 0.12 eV/Å and the next step promises under 0.03 eV, or once they are under 0.35 eV/Å and two steps have gained under 0.03 eV.", "check_against_measurements": {"summary": "This method failed its comparison with measurements on such contacts. Against 47 published barriers of cleanly laid contacts on III–V crystals, nearly all pure metals and two on an antimony-covered face, it was 0.30 eV off (root mean square), and 0.19 eV too low on average. The difference between two contacts on one crystal was 0.22 eV off, which is worse than the 0.17 eV of predicting none, though the difference between two semiconductors under one metal did beat that. These compounds, the ordered alloys and interface energies are unchecked. So these values are this method's, and aren't known to be a real contact's.", "properties": {}}, "notes": ["with one cell, the barrier is that of the arrangement found, and another search could give a different one", "arsenic's chemical potential is against its layers as r²SCAN relaxed them, which lie much further apart than in grey arsenic", "every interface is clean and at 0 K; the search lets the outer 3 to 4 Å of each crystal mix, which for a reactive metal can take up most or all of the contact, as that may be only 11 Å thick", "the search is short and can miss the lowest arrangement, and the barriers have no image lowering or band bending", "the k-mesh is shifted to leave out the zone's centre, so states at a band's very edge aren't sampled; a negative barrier means that the Fermi level lies in the band, and its size is rough", "VASP supplied the band edges' small steps from the k-mesh to the true extrema, and the spin–orbit shift", "the two mixed elements' chemical potentials differ as the energies of formation of InAs and AlAs do, or as nearly as the contact allows", "InAlAs₂ is an ordered crystal, which stands for the alloy with equal parts"], "caution": "Some of these results are doubtful; see the notes after them.", "electron_barrier_eV": 0.54, "hole_barrier_eV": 0.82, "hse06_band_gap_eV": 1.36, "interface_energy_J_per_m2": 0.82, "interface_energy_with_no_reservoir_J_per_m2": 0.93, "values_are": "means over the cells", "cells_without_a_result": 0, "barrier_standard_error_eV": 0.14, "barrier_standard_error_is": "from the 0.14 eV by which such a contact's cells usually scatter", "chemical_potentials_against_the_elements_eV": {"In": -0.37, "Al": -0.85, "As": -0.37, "Ir": -0.37, "Si": -0.74}, "cells": [{"contact_face": "(001)", "contact_strains_percent": [5.6, -6.7], "area_angstrom2": 103.6, "formula": "Al25As46In25Ir70Si35", "electron_barrier_eV": 0.54, "hole_barrier_eV": 0.82, "interface_energy_J_per_m2": 0.82, "rough_electron_barriers_at_the_semiconductors_upper_and_lower_faces_from_the_field_in_its_middle_eV": [0.64, 0.45], "k_mesh": [4, 2, 1], "largest_force_eV_per_angstrom": 0.099, "relaxation_settled": true, "thickest_mixed_layer_angstrom": 0.2, "contact_atoms": 105, "contact_atoms_over_3.6_angstrom_from_the_semiconductors": 62, "structure_from_the_learned_potential": {"lattice_angstrom": [[4.156, 8.311, 0.0], [-8.311, 8.311, 0.0], [-2.004, 2.485, 37.495]], "species": ["Ir", "Ir", "Ir", "Ir", "Ir", "Si", "Si", "Si", "Si", "Si", "Ir", "Ir", "Ir", "Ir", "Ir", "Ir", "Ir", "Ir", "Ir", "Si", "Si", "Si", "Si", "Si", "Ir", "Ir", "Ir", "Ir", "Ir", "As", "Ir", "As", "As", "As", "In", "In", "In", "In", "In", "In", "As", "As", "As", "As", "As", "As", "In", "Al", "Al", "Al", "Al", "Al", "Al", "As", "As", "As", "As", "As", "As", "In", "In", "In", "In", "In", "In", "As", "As", "As", "As", "As", "As", "Al", "Al", "Al", "Al", "Al", "Al", "As", "As", "As", "As", "As", "As", "In", "In", "In", "In", "In", "In", "As", "As", "As", "As", "As", "As", "Al", "Al", "Al", "Al", "Al", "Al", "As", "As", "As", "As", "As", "As", "In", "In", "In", "In", "In", "In", "As", "As", "As", "As", "As", "As", "Al", "Al", "Al", "Al", "Al", "Al", "Al", "Ir", "Ir", "Ir", "Ir", "Ir", "Si", "Si", "Si", "Si", "Ir", "Si", "Ir", "Ir", "Ir", "Ir", "Ir", "Ir", "Ir", "Ir", "Ir", "Si", "Si", "Si", "Si", "Si", "Ir", "Ir", "Ir", "Ir", "Ir", "Ir", "Ir", "Ir", "Ir", "Ir", "Si", "Si", "Si", "Si", "Si", "Ir", "Ir", "Ir", "Ir", "Ir", "Ir", "Ir", "Ir", "Ir", "Ir", "Si", "Si", "Si", "Si", "Si", "Ir", "Ir", "Ir", "Ir", "Ir", "Ir", "Ir", "Ir", "Ir", "Ir", "Si", "Si", "Si", "Si", "Si", "Ir", "Ir", "Ir", "Ir", "Ir"], "cartesian_positions_angstrom": [[-3.454, 12.534, -16.15], [1.529, 2.517, -16.02], [2.338, 9.163, -15.988], [-4.166, 5.951, -15.973], [-1.022, 7.697, -15.827], [3.444, 6.997, -15.691], [-5.684, 8.694, -15.617], [-2.319, 10.31, -15.601], [1.004, 12.087, -15.638], [0.035, 5.527, -15.474], [-0.925, 3.251, -14.988], [2.386, 4.975, -14.936], [-2.518, 14.88, -15.031], [-0.002, 10.076, -14.772], [-3.498, 8.407, -14.673], [0.3, 0.87, -14.105], [-1.385, 12.484, -14.234], [1.112, 7.667, -13.917], [-2.208, 6.051, -13.83], [-3.659, 12.892, -13.837], [1.201, 2.975, -13.692], [2.201, 9.715, -13.506], [-4.518, 6.233, -13.587], [-1.136, 8.061, -13.354], [0.188, 5.018, -13.136], [3.774, 6.684, -13.154], [-1.994, 10.12, -12.861], [-2.418, 3.51, -12.664], [-5.823, 8.037, -12.84], [-4.371, 9.935, -12.715], [-5.434, 12.252, -12.42], [-0.614, 12.016, -12.008], [1.737, 6.4, -11.906], [4.521, 8.542, -11.741], [-1.607, 5.597, -11.116], [-3.424, 13.322, -10.949], [-5.222, 6.668, -10.685], [-2.036, 2.358, -10.37], [-2.036, 10.063, -10.25], [-6.184, 10.946, -10.232], [-3.738, 6.233, -8.66], [-0.419, 6.223, -8.632], [0.009, 2.182, -8.673], [0.068, 10.317, -8.673], [-3.858, 14.574, -8.517], [-4.127, 10.345, -8.635], [2.03, 6.348, -9.284], [-0.021, 12.462, -7.355], [-4.113, 8.264, -7.289], [-4.114, 12.431, -7.212], [0.057, 0.101, -7.253], [-0.089, 4.184, -7.222], [-0.056, 8.32, -7.246], [-2.04, 12.46, -5.909], [-6.191, 8.32, -5.915], [-6.256, 12.474, -5.936], [2.084, 8.301, -5.952], [-2.15, 4.14, -5.896], [-2.087, 8.327, -5.874], [-2.078, 10.389, -4.298], [-6.233, 6.233, -4.298], [-6.233, 10.389, -4.298], [2.078, 6.233, -4.298], [2.078, 10.389, -4.298], [-2.078, 6.233, -4.298], [0.0, 10.389, -2.695], [-4.156, 6.233, -2.695], [-4.156, 10.389, -2.695], [-4.156, 14.545, -2.695], [0.0, 2.078, -2.695], [0.0, 6.233, -2.695], [0.0, 12.467, -1.348], [-4.156, 8.311, -1.348], [-4.156, 12.467, -1.348], [0.0, 0.0, -1.348], [0.0, 4.156, -1.348], [0.0, 8.311, -1.348], [-2.078, 12.467, 0.0], [-6.233, 8.311, 0.0], [-6.233, 12.467, 0.0], [2.078, 8.311, 0.0], [-2.078, 4.156, 0.0], [-2.078, 8.311, 0.0], [-2.078, 10.389, 1.603], [-6.233, 6.233, 1.603], [-6.233, 10.389, 1.603], [2.078, 6.233, 1.603], [2.078, 10.389, 1.603], [-2.078, 6.233, 1.603], [0.0, 10.389, 3.206], [-4.156, 6.233, 3.206], [-4.156, 10.389, 3.206], [-4.156, 14.545, 3.206], [0.0, 2.078, 3.206], [0.0, 6.233, 3.206], [0.0, 12.467, 4.554], [-4.156, 8.311, 4.554], [-4.156, 12.467, 4.554], [0.0, 0.0, 4.554], [0.0, 4.156, 4.554], [0.0, 8.311, 4.554], [-2.087, 12.494, 5.884], [-6.206, 8.345, 5.919], [-6.238, 12.427, 5.949], [2.065, 8.228, 5.861], [-2.066, 4.165, 5.895], [-2.099, 8.277, 5.968], [-1.78, 2.02, 7.371], [-1.959, 10.445, 7.481], [-2.251, 14.567, 7.485], [1.658, 6.198, 7.542], [-5.78, 10.357, 7.597], [-2.332, 6.162, 7.597], [0.27, 10.306, 8.829], [-4.488, 14.884, 8.88], [0.387, 2.308, 9.047], [-4.507, 6.217, 9.314], [-0.442, 5.957, 9.408], [-3.74, 10.398, 9.39], [3.482, 8.647, 10.098], [0.187, 8.47, 10.378], [-3.209, 8.158, 10.384], [0.072, 3.955, 10.868], [-4.809, 13.852, 11.028], [0.666, 11.216, 11.072], [-5.912, 7.542, 11.188], [-7.15, 9.808, 11.468], [-3.827, 11.662, 11.498], [-4.597, 5.16, 11.579], [-1.345, 7.01, 11.609], [2.018, 8.454, 12.026], [-2.399, 4.978, 12.363], [-1.668, 11.601, 12.371], [0.916, 6.394, 12.352], [-4.951, 9.861, 12.425], [-1.386, 2.794, 12.53], [-4.047, 16.313, 12.522], [1.932, 4.213, 12.516], [-0.499, 9.515, 12.644], [-2.966, 14.175, 12.726], [-3.837, 7.691, 12.725], [-0.457, 5.097, 13.759], [0.35, 11.882, 13.794], [-2.953, 10.091, 13.807], [-6.285, 8.38, 13.804], [2.854, 6.556, 13.83], [-1.805, 7.941, 13.996], [0.573, 2.88, 14.066], [-4.363, 12.726, 14.06], [-5.127, 6.166, 14.076], [1.373, 9.69, 14.124], [-0.496, 0.808, 14.676], [0.432, 7.51, 14.725], [-5.462, 10.773, 14.75], [-2.863, 5.902, 14.793], [-2.074, 12.46, 14.822], [-3.299, 14.891, 15.541], [-1.646, 3.246, 15.504], [-4.131, 8.282, 15.541], [1.664, 4.84, 15.573], [-0.782, 9.942, 15.522], [0.233, 12.009, 16.269], [-6.42, 8.615, 16.299], [-0.605, 5.369, 16.203], [-3.086, 10.324, 16.272], [2.716, 6.99, 16.216], [-5.006, 5.915, 16.606], [0.75, 2.463, 16.58], [-1.662, 7.582, 16.604], [-4.199, 12.497, 16.58], [1.627, 9.195, 16.606], [-1.701, 11.738, 17.622], [-0.054, -0.015, 17.672], [-2.501, 5.034, 17.596], [-5.047, 10.041, 17.638], [0.826, 6.662, 17.609], [-2.82, 13.927, 17.937], [-1.149, 2.235, 17.986], [-3.602, 7.257, 17.973], [-6.168, 12.218, 17.937], [-0.278, 8.901, 18.007], [0.718, 10.995, 18.693], [-5.899, 7.652, 18.7], [-0.094, 4.304, 18.694], [-2.598, 9.37, 18.626], [-5.078, 14.222, 18.693], [-4.658, 5.176, 19.418], [-7.158, 10.146, 19.415], [-1.332, 6.798, 19.361], [-3.809, 11.798, 19.446], [1.92, 8.513, 19.385], [-1.57, 11.392, 20.138], [-4.001, 16.398, 20.124], [-2.409, 4.756, 20.147], [-4.822, 9.74, 20.091], [0.903, 6.379, 20.12], [-2.927, 14.181, 20.495], [-1.303, 2.541, 20.456], [-3.707, 7.579, 20.449], [2.059, 4.177, 20.514], [-0.542, 9.174, 20.462]]}, "structure_relaxed_in_r2scan": {"lattice_angstrom": [[4.156, 8.311, 0.0], [-8.311, 8.311, 0.0], [-1.99, 2.516, 37.487]], "species": ["Ir", "Ir", "Ir", "Ir", "Ir", "Si", "Si", "Si", "Si", "Si", "Ir", "Ir", "Ir", "Ir", "Ir", "Ir", "Ir", "Ir", "Ir", "Si", "Si", "Si", "Si", "Si", "Ir", "Ir", "Ir", "Ir", "Ir", "As", "Ir", "As", "As", "As", "In", "In", "In", "In", "In", "In", "As", "As", "As", "As", "As", "As", "In", "Al", "Al", "Al", "Al", "Al", "Al", "As", "As", "As", "As", "As", "As", "In", "In", "In", "In", "In", "In", "As", "As", "As", "As", "As", "As", "Al", "Al", "Al", "Al", "Al", "Al", "As", "As", "As", "As", "As", "As", "In", "In", "In", "In", "In", "In", "As", "As", "As", "As", "As", "As", "Al", "Al", "Al", "Al", "Al", "Al", "As", "As", "As", "As", "As", "As", "In", "In", "In", "In", "In", "In", "As", "As", "As", "As", "As", "As", "Al", "Al", "Al", "Al", "Al", "Al", "Al", "Ir", "Ir", "Ir", "Ir", "Ir", "Si", "Si", "Si", "Si", "Ir", "Si", "Ir", "Ir", "Ir", "Ir", "Ir", "Ir", "Ir", "Ir", "Ir", "Si", "Si", "Si", "Si", "Si", "Ir", "Ir", "Ir", "Ir", "Ir", "Ir", "Ir", "Ir", "Ir", "Ir", "Si", "Si", "Si", "Si", "Si", "Ir", "Ir", "Ir", "Ir", "Ir", "Ir", "Ir", "Ir", "Ir", "Ir", "Si", "Si", "Si", "Si", "Si", "Ir", "Ir", "Ir", "Ir", "Ir", "Ir", "Ir", "Ir", "Ir", "Ir", "Si", "Si", "Si", "Si", "Si", "Ir", "Ir", "Ir", "Ir", "Ir"], "cartesian_positions_angstrom": [[-3.448, 12.537, -16.111], [1.529, 2.444, -16.044], [2.306, 9.113, -16.0], [-4.204, 5.985, -15.904], [-1.062, 7.662, -15.817], [3.411, 6.959, -15.682], [-5.644, 8.654, -15.658], [-2.341, 10.358, -15.588], [0.992, 12.192, -15.422], [-0.038, 5.51, -15.487], [-0.896, 3.158, -15.059], [2.305, 4.933, -14.988], [-2.551, 14.934, -14.93], [-0.019, 10.077, -14.788], [-3.49, 8.443, -14.638], [0.327, 0.778, -14.14], [-1.412, 12.554, -14.093], [1.077, 7.623, -13.911], [-2.259, 6.166, -13.657], [-3.702, 12.903, -13.84], [1.169, 2.928, -13.738], [2.204, 9.684, -13.604], [-4.557, 6.344, -13.532], [-1.137, 8.157, -13.352], [0.129, 4.963, -13.189], [3.594, 6.649, -13.21], [-1.995, 10.2, -12.827], [-2.374, 3.492, -12.736], [-5.766, 8.166, -12.746], [-4.337, 10.003, -12.646], [-5.493, 12.244, -12.434], [-0.513, 11.998, -11.936], [1.62, 6.333, -11.875], [4.464, 8.416, -11.78], [-1.642, 5.598, -11.084], [-3.436, 13.324, -11.011], [-5.295, 6.643, -10.643], [-1.948, 2.267, -10.454], [-2.023, 10.128, -10.2], [-6.147, 10.921, -10.208], [-3.735, 6.232, -8.67], [-0.414, 6.196, -8.609], [0.038, 2.142, -8.669], [0.127, 10.305, -8.686], [-3.88, 14.592, -8.506], [-4.115, 10.371, -8.579], [2.022, 6.393, -9.291], [0.008, 12.453, -7.368], [-4.11, 8.259, -7.282], [-4.111, 12.464, -7.194], [0.046, 0.082, -7.23], [-0.068, 4.149, -7.224], [-0.049, 8.316, -7.25], [-2.018, 12.46, -5.91], [-6.188, 8.318, -5.904], [-6.252, 12.474, -5.92], [2.076, 8.308, -5.93], [-2.133, 4.137, -5.891], [-2.082, 8.324, -5.87], [-2.078, 10.389, -4.298], [-6.233, 6.233, -4.298], [-6.233, 10.389, -4.298], [2.078, 6.233, -4.298], [2.078, 10.389, -4.298], [-2.078, 6.233, -4.298], [0.0, 10.389, -2.695], [-4.156, 6.233, -2.695], [-4.156, 10.389, -2.695], [-4.156, 14.545, -2.695], [0.0, 2.078, -2.695], [0.0, 6.233, -2.695], [0.0, 12.467, -1.348], [-4.156, 8.311, -1.348], [-4.156, 12.467, -1.348], [0.0, 0.0, -1.348], [0.0, 4.156, -1.348], [0.0, 8.311, -1.348], [-2.078, 12.467, 0.0], [-6.233, 8.311, 0.0], [-6.233, 12.467, 0.0], [2.078, 8.311, 0.0], [-2.078, 4.156, 0.0], [-2.078, 8.311, 0.0], [-2.078, 10.389, 1.603], [-6.233, 6.233, 1.603], [-6.233, 10.389, 1.603], [2.078, 6.233, 1.603], [2.078, 10.389, 1.603], [-2.078, 6.233, 1.603], [0.0, 10.389, 3.206], [-4.156, 6.233, 3.206], [-4.156, 10.389, 3.206], [-4.156, 14.545, 3.206], [0.0, 2.078, 3.206], [0.0, 6.233, 3.206], [0.0, 12.467, 4.554], [-4.156, 8.311, 4.554], [-4.156, 12.467, 4.554], [0.0, 0.0, 4.554], [0.0, 4.156, 4.554], [0.0, 8.311, 4.554], [-2.084, 12.499, 5.883], [-6.206, 8.343, 5.906], [-6.24, 12.426, 5.947], [2.063, 8.232, 5.854], [-2.066, 4.17, 5.887], [-2.098, 8.288, 5.967], [-1.797, 2.03, 7.362], [-1.943, 10.458, 7.504], [-2.26, 14.572, 7.493], [1.637, 6.203, 7.535], [-5.742, 10.346, 7.587], [-2.35, 6.166, 7.596], [0.284, 10.281, 8.851], [-4.505, 14.859, 8.87], [0.401, 2.247, 8.992], [-4.51, 6.215, 9.3], [-0.448, 5.963, 9.406], [-3.74, 10.414, 9.399], [3.485, 8.621, 10.064], [0.187, 8.436, 10.401], [-3.24, 8.17, 10.346], [0.104, 3.91, 10.752], [-4.837, 13.836, 11.028], [0.683, 11.178, 11.096], [-5.902, 7.521, 11.156], [-7.118, 9.782, 11.409], [-3.809, 11.699, 11.515], [-4.573, 5.153, 11.587], [-1.401, 7.02, 11.607], [2.042, 8.468, 12.008], [-2.378, 4.941, 12.336], [-1.65, 11.591, 12.357], [0.897, 6.422, 12.361], [-4.954, 9.893, 12.4], [-1.333, 2.806, 12.486], [-4.028, 16.323, 12.495], [1.86, 4.225, 12.476], [-0.497, 9.5, 12.648], [-2.97, 14.211, 12.692], [-3.853, 7.74, 12.705], [-0.471, 5.113, 13.78], [0.375, 11.858, 13.808], [-2.949, 10.084, 13.825], [-6.287, 8.398, 13.804], [2.862, 6.556, 13.814], [-1.819, 7.942, 14.003], [0.55, 2.948, 14.134], [-4.358, 12.725, 13.987], [-5.148, 6.216, 14.063], [1.371, 9.708, 14.129], [-0.511, 0.838, 14.64], [0.432, 7.52, 14.719], [-5.457, 10.796, 14.718], [-2.88, 5.904, 14.757], [-2.066, 12.481, 14.778], [-3.307, 14.915, 15.571], [-1.66, 3.293, 15.574], [-4.16, 8.314, 15.58], [1.662, 4.897, 15.603], [-0.791, 9.968, 15.559], [0.208, 12.047, 16.262], [-6.432, 8.654, 16.284], [-0.618, 5.41, 16.198], [-3.1, 10.36, 16.251], [2.722, 7.014, 16.22], [-5.012, 5.908, 16.592], [0.774, 2.491, 16.555], [-1.677, 7.572, 16.567], [-4.181, 12.508, 16.535], [1.632, 9.18, 16.583], [-1.713, 11.741, 17.651], [-0.053, 0.038, 17.675], [-2.507, 5.043, 17.635], [-5.052, 10.089, 17.663], [0.826, 6.664, 17.643], [-2.793, 13.902, 17.983], [-1.141, 2.225, 17.983], [-3.595, 7.226, 17.991], [-6.137, 12.248, 17.948], [-0.277, 8.872, 18.006], [0.715, 10.988, 18.672], [-5.902, 7.678, 18.67], [-0.079, 4.285, 18.67], [-2.605, 9.341, 18.607], [-5.039, 14.266, 18.686], [-4.661, 5.163, 19.418], [-7.131, 10.154, 19.45], [-1.338, 6.79, 19.401], [-3.819, 11.831, 19.48], [1.928, 8.489, 19.396], [-1.59, 11.382, 20.144], [-3.974, 16.403, 20.136], [-2.402, 4.711, 20.117], [-4.808, 9.717, 20.08], [0.918, 6.388, 20.136], [-2.87, 14.22, 20.524], [-1.295, 2.51, 20.447], [-3.75, 7.544, 20.45], [2.066, 4.224, 20.49], [-0.548, 9.178, 20.433]]}}], "notes_on_the_results": {"notes": ["the search could add or remove atoms at the chemical potentials given, as if from a reservoir, and the interface energy includes what that gained; had the two crystals been their only source, with pure elements left over or the alloy's proportions shifted, the same cells would give 0.93 J/m², or less if those elements reacted in turn", "along (001) this ordered alloy is a stack of pure planes, and the search tried only three of each face's four endings, so which parent compound's layer meets the contact, and a surplus of up to a plane, may come from that limit or from only a slight preference"]}, "run_times": ["structure search with the learned potential PET-MAD (201 atoms): 1,162 s on 16 vCPUs (AMD EPYC).", "r²SCAN relaxation in our DFT code (201 atoms): 698 s on 16 vCPUs (AMD EPYC).", "r²SCAN single point in our DFT code (201 atoms): 619 s on 60 vCPUs (AMD EPYC)."]}